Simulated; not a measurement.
{"formula": "Mg2FeCoGe2", "space_group": "Ibam", "property": "Bader charges", "method": {"name": "r²SCAN, with Bader's analysis of the density", "program": "our DFT code", "known_error": "In our tests on over 100 crystals, our DFT code's and VASP's mean charges of an element differed by 0.01 e in the median, and by about 0.3 e at most, in perchlorates, where our DFT code's match a calculation with all the electrons."}, "notes": ["A Bader charge is not an oxidation state: in a salt it's usually smaller, and in an alloy it also counts how the atoms share the space.", "Our own script averages the atoms' charges, and gives any maximum of the density on a bond between two like atoms of a non-metal or metalloid to those atoms.", "Electrons between the atoms, as in an electride, count as an atom's unless the density has a maximum there.", "The remaining notes are on the crystal's structure and ground state.", "r²SCAN puts the magnetic metals Cr, Fe and Co too low in energy beside many of their compounds, so one that has been made can seem unstable, most of all where that element is among its competing phases.", "r²SCAN can give a metal moments that are too large, or that the real one lacks, and can choose the wrong order."], "values": {"mean_charges_e": {"Mg": 1.59, "Fe": -0.09, "Co": -0.29, "Ge": -1.41}, "mean_basin_volumes_Å3": {"Mg": 6.3, "Fe": 14.2, "Co": 14.3, "Ge": 27.4}}, "structure": {"cell": {"a": 5.611, "b": 12.496, "c": 5.466}, "sites": [["Mg", "8j", 0.247, 0.3376, 0], ["Fe", "4a", 0, 0, 0.25], ["Co", "4b", 0.5, 0, 0.25], ["Ge", "8j", 0.2524, 0.1167, 0]], "relaxed_in": "r²SCAN", "starting_structure": "a calculated one from the Alexandria database"}, "ground_state": {"method": "r²SCAN", "program": "our DFT code", "energy_above_hull_meV_per_atom": 80, "magnetic_order": "ferrimagnetic"}, "run_times": {"this_property": ["Our DFT code, r²SCAN single point with Bader charges (12 atoms, 480 k-points, spin-polarised): 63 s on 16 vCPUs (AMD EPYC)."]}}